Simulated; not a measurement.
{"material": "amorphous Ge₁₄Se₇₅Te₁₁", "family": "selector and phase-change alloys", "design": {"base": "Se", "second": "Ge", "second_percent": 14, "third": "Te", "third_percent": 11, "fourth": null, "fourth_percent": 0}, "nominal_atomic_percent": {"Ge": 14.0, "Se": 75.0, "Te": 11.0}, "method": "One cell of this glass, which learned potentials quenched from the melt and DFT then relaxed. One cell's values scatter about the glass's. The melts were cooled under a load, which was chosen to bring six trial glasses near their measured densities. So fast a quench leaves more disorder than a real glass has, and the composition may really crystallise or unmix. VASP then calculated the cells in r²SCAN+rVV10 at one k-point, without spin. A cell counts as relaxed if no force is over 0.15 eV/Å. A learned potential proposes how the ions follow a strain or a field, and directions in which it slides are pinned. That can leave one cell's modulus a fifth too high. The moduli are Voigt's averages, an upper bound. Neighbours are counted within 0.4 Å of the sum of their covalent radii but not across four-membered rings, and their means are over the atoms. The mean bond length averages each kind of bond's median. The formation energy is from the elements' crystals and molecules, whose runs had their own cutoff and k-meshes, with no correction. The electrons' responses are plain r²SCAN's. The spectrum is of independent electrons on a finer mesh, with the empty bands raised by HSE06's shift. Tauc's line is fitted where α is 100,000 to 400,000 per cm. The index is at 1550 nm, from that spectrum alone. The index leaves out the defects' absorption, below the Tauc gap or under 0.25 eV in r²SCAN. A nearly gapless cell's index can be a fifth from the others'.", "check_against_measurements": {"summary": "Against measurements on chalcogenide films and glasses, this method's mean error, and its root-mean-square error in a change, were: density 3% low and 4% (32 cases, and 1 with no value); Young's modulus 14% low and 20% (32 cases); index 7% high and 11% (18 cases); dielectric constant κ 4% high and 24% (8 cases, and 2 with no value); Tauc gap 22% low and 29% (27 cases). Over amorphous materials of all sorts, they were 1% high and 2% for 50 bond lengths, and 1% high and 13% for 53 coordination numbers. Between like materials the Tauc gap did no better than predicting no change. There were too few cases to judge dielectric constant κ. No formation energy or thermal conductivity was compared.", "properties": {"density": {"bar": "met", "least_change_taken_as_resolved": "10%"}, "Young's modulus": {"bar": "missed, with an error in a change of 20%, against a bar of 13% and 44% for predicting no change", "least_change_taken_as_resolved": "22%"}, "refractive index": {"bar": "missed, with an error in a change of 11%, against a bar of 3.5% and 22% for predicting no change", "least_change_taken_as_resolved": "13%"}, "mean bond length": {"bar": "missed, with an error in a change of 2.7% among films, against a bar of 2% and 22% for predicting no change", "least_change_taken_as_resolved": "4%"}, "mean coordination number": {"bar": "missed, with an error in a change of 13% (15% among films), against a bar of 10% and 69% for predicting no change", "least_change_taken_as_resolved": "17%"}}, "failed": {"Tauc gap, between like materials": "an error in a change of 29%, against a bar of 9% and 24% for predicting no change"}}, "atoms_in_the_cell": {"Ge": 14, "Se": 75, "Te": 11}, "density_g_per_cm3": 4.471, "youngs_modulus_gpa": 14.662, "mean_coordination": 2.3, "mean_bond_length_angstrom": 2.418, "formation_energy_ev_per_atom": -0.038, "static_dielectric_constant": 9.715, "refractive_index": 2.75, "tauc_gap_ev": 1.426, "bulk_modulus_gpa": 11.835, "shear_modulus_gpa": 5.668, "electronic_dielectric_constant": 7.343, "hse06_gap_between_levels_at_gamma_ev": 1.614, "failures": [], "structure_from_the_learned_potential": {"cubic_cell_side_angstrom": 14.577, "positions_angstrom": {"Ge": [[3.761, 2.549, 12.322], [4.361, 12.676, 8.794], [9.775, 5.308, 11.934], [12.376, 12.505, 13.201], [7.922, 4.968, 4.789], [12.331, 8.38, 5.742], [4.606, 4.285, 3.595], [6.311, 4.17, 11.932], [2.661, 8.149, 0.389], [6.735, 12.277, 6.365], [0.62, 11.975, 11.178], [3.621, 13.542, 12.212], [9.892, 1.511, 8.292], [7.681, 2.9, 1.992]], "Se": [[11.556, 3.18, 7.81], [10.74, 8.081, 8.967], [2.378, 6.088, 1.513], [7.593, 6.39, 2.909], [10.067, 9.265, 1.933], [10.976, 0.906, 12.047], [8.924, 5.66, 9.784], [10.147, 7.739, 4.966], [12.753, 11.663, 0.806], [1.509, 7.327, 8.337], [5.537, 13.074, 1.608], [0.707, 8.476, 13.658], [10.198, 13.317, 12.724], [13.281, 2.346, 9.158], [0.335, 1.641, 7.624], [3.326, 14.41, 10.025], [6.275, 1.241, 7.219], [12.518, 9.243, 7.957], [1.632, 11.472, 1.674], [2.632, 8.47, 6.652], [8.11, 5.03, 0.949], [1.886, 3.264, 10.985], [0.07, 14.305, 11.09], [11.797, 11.888, 5.214], [6.715, 12.46, 8.772], [11.833, 4.694, 3.188], [12.014, 4.615, 11.446], [13.96, 14.299, 13.325], [1.422, 5.045, 7.685], [9.405, 5.957, 6.389], [8.381, 1.022, 0.76], [13.999, 6.728, 5.311], [4.596, 8.092, 13.53], [2.776, 1.705, 5.138], [5.881, 12.833, 12.411], [9.261, 1.511, 10.597], [13.76, 14.568, 6.416], [13.912, 1.573, 2.593], [13.098, 10.155, 4.312], [4.651, 4.32, 13.604], [13.033, 3.016, 4.255], [2.26, 11.683, 12.858], [0.556, 2.914, 1.076], [3.09, 0.744, 13.702], [2.319, 3.754, 4.058], [9.991, 13.888, 7.29], [8.237, 10.5, 5.857], [5.286, 11.613, 14.368], [8.865, 2.937, 4.054], [7.536, 12.415, 2.76], [13.041, 5.21, 13.48], [4.621, 11.528, 5.528], [3.353, 9.826, 1.975], [11.915, 9.503, 0.519], [13.49, 6.356, 3.063], [10.234, 7.147, 13.387], [10.831, 0.241, 3.582], [3.634, 10.602, 9.668], [13.8, 2.903, 13.759], [13.486, 12.73, 7.834], [7.945, 2.799, 7.765], [11.416, 13.047, 8.97], [5.926, 7.669, 5.471], [10.349, 12.501, 3.426], [9.031, 10.415, 11.583], [1.384, 10.915, 9.166], [4.892, 8.4, 7.399], [3.532, 13.312, 6.69], [8.42, 3.671, 13.028], [5.37, 2.416, 2.33], [4.671, 6.273, 2.298], [13.119, 10.909, 11.597], [5.607, 2.148, 10.865], [6.657, 9.635, 4.331], [5.718, 4.529, 5.685]], "Te": [[3.277, 3.845, 8.874], [7.196, 14.562, 5.184], [8.076, 10.433, 0.784], [1.163, 6.286, 12.306], [10.931, 1.146, 1.224], [8.108, 8.503, 13.01], [8.745, 9.706, 9.13], [6.4, 6.213, 10.313], [3.019, 14.54, 3.296], [1.113, 12.528, 3.895], [3.524, 7.448, 11.266]]}}, "structure_relaxed_by_dft": {"cubic_cell_side_angstrom": 14.579, "positions_angstrom": {"Ge": [[3.773, 2.52, 12.339], [4.269, 12.646, 8.789], [9.775, 5.378, 11.974], [12.407, 12.554, 13.279], [7.947, 4.912, 4.797], [12.359, 8.326, 5.71], [4.636, 4.283, 3.569], [6.341, 4.142, 11.997], [2.694, 8.207, 0.413], [6.649, 12.275, 6.346], [0.577, 11.869, 11.21], [3.586, 13.556, 12.152], [9.945, 1.56, 8.294], [7.697, 2.866, 1.995]], "Se": [[11.592, 3.252, 7.82], [10.84, 8.048, 8.933], [2.387, 6.215, 1.653], [7.674, 6.377, 2.942], [9.969, 9.304, 1.899], [11.061, 1.035, 12.094], [8.914, 5.709, 9.827], [10.13, 7.733, 5.042], [12.515, 11.899, 0.973], [1.571, 7.204, 8.422], [5.495, 13.151, 1.475], [0.737, 8.47, 13.675], [10.305, 13.38, 12.506], [13.378, 2.391, 9.092], [0.366, 1.748, 7.46], [3.244, 14.422, 9.977], [6.315, 1.22, 7.289], [12.601, 9.225, 7.9], [1.559, 11.552, 1.562], [2.654, 8.437, 6.774], [8.164, 4.998, 0.971], [1.905, 3.207, 10.985], [14.416, 14.151, 10.975], [11.872, 11.837, 5.212], [6.635, 12.426, 8.749], [11.818, 4.638, 3.201], [12.025, 4.718, 11.487], [14.06, 14.276, 13.3], [1.544, 4.947, 7.639], [9.373, 5.938, 6.443], [8.386, 0.968, 0.76], [14.016, 6.66, 5.3], [4.642, 8.001, 13.559], [2.883, 1.711, 5.142], [5.849, 12.863, 12.319], [9.368, 1.631, 10.611], [13.791, 0.012, 6.353], [13.932, 1.551, 2.541], [13.042, 10.057, 4.205], [4.66, 4.28, 13.657], [13.073, 2.98, 4.233], [2.258, 11.695, 12.863], [0.579, 2.922, 1.05], [3.054, 0.716, 13.693], [2.355, 3.757, 4.026], [10.035, 13.927, 7.336], [8.156, 10.519, 5.724], [5.233, 11.632, 14.284], [8.886, 2.879, 4.067], [7.419, 12.407, 2.677], [12.942, 5.207, 13.597], [4.539, 11.52, 5.5], [3.384, 9.995, 1.884], [11.861, 9.678, 0.568], [13.499, 6.293, 3.045], [10.081, 7.195, 13.499], [10.868, 0.242, 3.588], [3.618, 10.572, 9.724], [13.752, 2.911, 13.778], [13.619, 12.86, 7.889], [7.951, 2.825, 7.792], [11.523, 13.206, 9.023], [5.889, 7.645, 5.477], [10.231, 12.562, 3.658], [9.115, 10.465, 11.427], [1.339, 10.679, 9.26], [4.934, 8.394, 7.448], [3.405, 13.257, 6.702], [8.471, 3.679, 13.05], [5.386, 2.393, 2.318], [4.729, 6.302, 2.321], [13.156, 10.761, 11.878], [5.648, 2.112, 10.914], [6.493, 9.642, 4.302], [5.748, 4.478, 5.678]], "Te": [[3.342, 3.715, 8.869], [7.18, 14.571, 5.223], [8.017, 10.474, 0.728], [1.197, 6.238, 12.401], [10.914, 1.108, 1.174], [8.074, 8.609, 12.832], [8.853, 9.67, 9.007], [6.37, 6.174, 10.358], [3.057, 14.532, 3.328], [1.008, 12.604, 3.765], [3.501, 7.367, 11.314]]}}, "run_times": ["melt and quench on a learned NEP in LAMMPS, and an anneal on PET-MAD-S 1.6, 6 runs (100 atoms): 1,024 to 1,385 s each on 4 vCPUs (AMD EPYC).", "r²SCAN+rVV10 relaxation in VASP, 6 runs (100 atoms): 605 to 3,662 s each on 16 vCPUs (AMD EPYC, Intel Xeon).", "r²SCAN response to a field in VASP, 4 runs (100 atoms): 1,787 to 6,020 s each on 16 vCPUs (AMD EPYC).", "r²SCAN+rVV10 force constants in VASP, 4 runs (100 atoms): 497 to 906 s each on 16 vCPUs (AMD EPYC).", "r²SCAN+rVV10 elastic constants in VASP, 5 runs (100 atoms): 820 to 1,136 s each on 16 vCPUs (AMD EPYC, Intel Xeon).", "HSE06 levels in VASP, 4 runs (100 atoms): 217 to 423 s each on 16 vCPUs (AMD EPYC).", "r²SCAN optical spectrum in VASP, 4 runs (100 atoms): 556 to 1,327 s each on 16 vCPUs (AMD EPYC).", "r²SCAN+rVV10 elastic constants in VASP, with no result: 1,285 s on 16 vCPUs (AMD EPYC)."]}